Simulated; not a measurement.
{"formula": "HfNb2Te2", "space_group": "I4/mmm", "property": "relaxed structure and formation energy", "method": {"name": "r²SCAN+rVV10", "program": "dft", "known_error": "On layered crystals in our tests, it missed measured formation enthalpies by 0.08 eV per atom and volumes by 1.9% on average. Its competing phases and elements may have used any of our builds. Put on one zero, their energies agreed within 0.13 meV per atom in nine of ten, but about one magnetic run in fifty ended in another state."}, "notes": ["A learned potential took the relaxation's first steps, and DFT finished it. No distortion of lower symmetry was looked for, except any that an order of spins or orbitals brings, so the crystal may be unstable against one.", "The values with spin–orbit coupling rest on a further run, with no atom moved. All the others leave it out.", "The hull is built from a list of measured and predicted phases of these elements, in the same method. Most of those were relaxed by a learned potential and then loosely by DFT, which in a few left the potential's cell as it was.", "In our tests the cohesive energies of 22 transition metals missed by 0.4 eV per atom on average, and a compound carries its elements' errors in proportion.", "The states at the Fermi level are averaged over about 0.1 eV.", "The formation energy is relative to hcp Hf, bcc Nb and trigonal Te.", "Our list of phases has no other structure of this formula, so none was compared."], "values": {"formation_energy_eV_per_atom": -0.457, "energy_above_hull_meV_per_atom": 131, "cohesive_energy_eV_per_atom": 5.5, "band_gap_eV": 0.0, "states_at_fermi_level_per_eV_per_atom": 0.6, "unenhanced_sommerfeld_coefficient_mJ_per_K2_per_mol_of_atoms": 1.41, "density_g_per_cm3": 8.96, "volume_Å3_per_atom": 22.97, "magnetic_order": "none", "formation_energy_with_spin_orbit_eV_per_atom": -0.454, "band_gap_with_spin_orbit_eV": 0.0, "states_at_fermi_level_with_spin_orbit_per_eV_per_atom": 0.59, "dimensions_of_bonding": 2, "is_polar": false, "nearest_neighbours_Å": {"Nb–Te": 2.86, "Hf–Nb": 2.99}, "neighbours": {"Hf": "8 Nb at 2.99 Å, 2 Te at 3.02 Å and 4 Hf at 3.54 Å", "Nb": "4 Te at 2.86 Å, 4 Hf at 2.99 Å and 5 Nb (1 at 3.29 and 4 at 3.54 Å)", "Te": "4 Nb at 2.86 Å and 1 Hf at 3.02 Å"}, "lowest_mixture_of_other_formulas": [{"formula": "HfTe2", "space_group": "P-3m1", "share_of_atoms": 0.6, "formation_energy_eV_per_atom": -0.981, "structure_is_from": "the Materials Project"}, {"formula": "Nb", "share_of_atoms": 0.4}], "energy_above_that_mixture_meV_per_atom": 131}, "structure": {"cell": {"a": 3.54, "c": 18.328}, "sites": [["Hf", "2a", 0, 0, 0], ["Nb", "4e", 0, 0, 0.4104], ["Te", "4e", 0, 0, 0.1647]], "relaxed_in": "r²SCAN+rVV10", "before_relaxation": {"source": "a calculated one from the Open Quantum Materials Database", "space_group": "I4/mmm", "cell": {"a": 3.553, "c": 19.252}, "sites": [["Hf", "2a", 0, 0, 0], ["Nb", "4e", 0, 0, 0.4156], ["Te", "4e", 0, 0, 0.1585]]}}, "notes_on_the_results": {"notes": ["Through its 4 Te, Nb shares edges with 4 Nb, and corners with 4 Nb (Nb–Te–Nb 122°). That count leaves out Hf.", "The strongest bonds, judged by their lengths, form layers, and the shortest contact between those is Te–Te at 4.00 Å.", "No lower state came from starting with parallel or opposed spins."]}, "run_times": {"relaxation_and_ground_state": ["The learned potential PET-MAD, first guess at the structure, which DFT may not use (5 atoms): 12 s on 4 vCPUs (AMD EPYC).", "r²SCAN+rVV10 single point, 8 runs: from 7 s (5 atoms, 288 k-points, light settings) to 31 s (10 atoms, 144 k-points, spin-polarised, light settings) on 4 vCPUs, summing to 2.0 min.", "r²SCAN+rVV10 single point, 3 runs (10 atoms, spin-polarised, light settings): from 10 s to 12 s (both of those: 144 k-points) on 16 vCPUs (AMD EPYC), summing to 33 s.", "r²SCAN+rVV10 relaxation (5 atoms, 324 k-points, 6 steps): 17 s on 4 vCPUs (AMD EPYC).", "r²SCAN+rVV10 relaxation (5 atoms, 800 k-points, 6 steps): 11 s on 16 vCPUs (Intel Xeon).", "r²SCAN+rVV10 single point with band energies (5 atoms, 512 k-points, bands at 198 k-points): 18 s on 4 vCPUs (AMD EPYC).", "r²SCAN+rVV10 single point with density of states (5 atoms, 144 k-points, 1,152-point k-mesh for the density of states): 11 s on 4 vCPUs (AMD EPYC).", "r²SCAN+rVV10+SOC single point with density of states (5 atoms, 144 k-points, 1,152-point k-mesh for the density of states): 14 s on 16 vCPUs (AMD EPYC).", "Together these used 27 vCPU-minutes."]}}